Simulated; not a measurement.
{"formula": "Mn3Ga4", "space_group": "C2/m", "property": "magnetocrystalline anisotropy and orbital moments", "method": {"name": "r²SCAN with spin–orbit coupling, in the projected form, by second variation, summed by tetrahedra, without the spins' canting", "program": "dft", "known_error": "On 20 ferromagnetic metals in our tests, given their measured structures and orders, it had the measured easy direction for 16 and the anisotropy constant within a factor of two for 10, but another order can reverse its sign. r²SCAN has no unique form for spins that can tilt. On 60 random magnets with small cells, in the DFT code but with smearing, older PAW data and coarser k-meshes, the spin–orbit part in its multicollinear form, which we trust less, differed from the projected form's by a median of 21%, and had the other sign for 6."}, "notes": ["These values belong to the calculated collinear order, which may well not be the real one, and another order would have others.", "The remaining notes are on the crystal's structure and ground state.", "r²SCAN can give a metal moments that are too large, or that the real one lacks, and can choose the wrong order.", "r²SCAN's large moments on Mn made several metals' volumes over 5% too large in our tests."], "caution": "The crystal's structure or ground state is in some doubt; see the notes after the results.", "values": {"anisotropy_constant_MJ_per_m3": 0.032, "anisotropy_energy_meV_per_magnetic_atom": 0.0073, "easy_axis": "[0.48 0 1]", "hard_axis": "[1 0 −0.13]", "direction_is_clear_of_the_k_point_error": true, "orbital_moments_μB": {"spins along [0.48 0 1]": {"Mn1": 0.011, "Mn2": 0.012}, "spins along b": {"Mn1": 0.009, "Mn2": 0.013}}}, "structure": {"cell": {"a": 8.048, "b": 3.969, "c": 7.489, "beta": 114.64}, "sites": [["Mn", "2a", 0, 0, 0], ["Mn", "4i", 0.2845, 0, 0.7534], ["Ga", "4i", 0.0847, 0, 0.3839], ["Ga", "4i", 0.364, 0, 0.1387]], "relaxed_in": "r²SCAN", "starting_structure": "a calculated one from the Alexandria database"}, "ground_state": {"method": "r²SCAN", "program": "dft", "energy_above_hull_meV_per_atom": 65, "magnetic_order": "antiferromagnetic", "kind_of_order_is_decided_in_this_method": null}, "notes_on_the_results": {"notes": ["In the calculated order, spins are parallel out to 2.77 Å, and opposed in all of the Mn1–Mn2 pairs at 3.49 Å and in none of the Mn2–Mn2 pairs at 3.87 Å. An element's sites are numbered as they come in the structure. The real crystal's pattern can be another.", "Spin–orbit coupling is added to the collinear state by second variation. In r²SCAN the spin moments within atomic spheres are Mn1 ±3.39, Mn2 ±3.48, Ga1 ±0.07 μB.", "The easiest direction is [0.48 0 1]. Spins along b cost 0.0073 meV per magnetic atom more, and along [1 0 −0.13], the hardest, 0.0979. The barrier between the first two is K = 0.032 MJ/m³, to within about 0.007 from the k-points and how they are summed.", "In meV per magnetic atom, the energy along b less that along [0.48 0 1] is made of +0.0255 from spin–orbit coupling in second variation with smearing, +0.0018 from removing the smearing and −0.0200 from the dipolar fields between the atoms (without a sample's shape). Half the change in each element's spin–orbit energy is Mn +0.0152, Ga +0.0100. That splits what two elements cause together equally between them, and would add up to the first part if second order were exact.", "Orbital moments are means over a site's atoms, projected on orthogonalised (Löwdin) atomic orbitals, in second variation, and positive where parallel to the atom's spin.", "The dipolar part is summed over the spin density of the run without spin–orbit coupling. It leaves out each atom's field on itself, taking an atom to be all the points that lie nearest to it. With touching spheres as the atoms, it would be −0.0204 meV per magnetic atom, in place of −0.0200.", "In its projected form, r²SCAN sees the spin density only along the direction that is being tested, so a tilt of the spins away from that direction has no exchange field. Symmetry lets the spins cant when they lie along some of these directions. The projected form leaves out the energy of that canting, which can exceed the whole anisotropy, and reverse its sign.", "The finest k-mesh has 1,800 points. The directions' energies are summed on it by tetrahedra, which have no smearing but converge more slowly with the k-mesh. The density, the spin and orbital moments and the elements' shares have a Gaussian smearing of 0.1 eV. The PAW data and the cutoff, of 528 eV, are the defaults of the DFT code.", "The anisotropy is for 0 K, and includes the dipolar energy. We haven't tested the orbital moments against measurements. The anisotropy belongs to the distorted crystal, and can be quite different in space group R-3m, with which the relaxation began.", "The remaining notes are on the crystal's structure and ground state.", "The crystal's relaxation began in space group R-3m with 7 atoms in the primitive cell, and didn't keep that symmetry.", "The magnetic order is undecided, since the lowest states are too close to rank with confidence.", "Whether the kind of magnetic order is decided isn't given."]}, "run_times": {"this_property": ["r²SCAN single point (14 atoms, 225 k-points, spin-polarised): 22 s on 8 vCPUs (Intel Xeon).", "NumPy and SciPy, dipolar sum over the spin density: 5 s on 8 vCPUs (Intel Xeon).", "r²SCAN single point with force-theorem magnetic anisotropy, continued from the converged state (14 atoms, 225 k-points, 1,800-point k-mesh for the non-self-consistent bands, spin-polarised): 7.7 min on 8 vCPUs (Intel Xeon).", "Together these used 65 vCPU-minutes."]}}